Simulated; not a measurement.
{"formula": "Al2AsSe4", "space_group": "P4/nnc", "property": "refractive index and optical absorption", "method": {"name": "r²SCAN+rVV10 by independent particles, moved to HSE06's gap, without excitons, local fields, phonons or spin–orbit coupling", "program": "dft", "known_error": "In our tests on 54 crystals with direct gaps over 1.2 eV, it missed the refractive index measured below the gap by 3% on average, while Abbe numbers were about a quarter too high, and absorption near the edge was often only half the measured."}, "notes": ["Local fields, which are strong in a molecule or a molecular ion, would lower the index most along its bonds, and can halve the birefringence.", "The onsets share the error of HSE06's gap. In our tests on 150 semiconductors to which it gave 1 to 4 eV, HSE06 missed the measured gap by 0.3 eV on average, and was up to about 1 eV too narrow in ionic ones.", "Coordinates of k are in the reciprocal axes of the conventional cell.", "The remaining notes are on the crystal's structure and ground state.", "The gap in r²SCAN+rVV10 is typically 20 to 30% too narrow, by our tests."], "caution": "Some of these results are doubtful; see the notes after them.", "values": {"refractive_index_at_long_wavelengths": 2.89, "electronic_permittivity": 8.37, "refractive_index_at_589_nm": 3.33, "refractive_index_at_589_nm_by_polarisation": {"across c": 3.58, "along c": 2.77}, "birefringence_at_long_wavelengths": 0.466, "birefringence_at_589_nm": 0.807, "abbe_number": null, "onset_of_direct_absorption_at_1_per_μm_eV": 2.57, "onset_above_band_gap_eV": 0.16, "onset_of_direct_absorption_at_10_per_μm_eV": 2.71, "direct_absorption_at_589_nm_per_μm": 0, "efficiency_of_an_ideal_solar_cell_0.5_μm_thick_by_direct_absorption_percent": 10.9}, "structure": {"origin_choice": 2, "cell": {"a": 7.473, "c": 12.49}, "sites": [["Al", "4c", 0.25, 0.75, 0.75], ["Al", "4d", 0.25, 0.75, 0], ["As", "4e", 0.25, 0.25, 0.1425], ["Se", "16k", 0.0749, 0.5792, 0.6262]], "relaxed_in": "r²SCAN+rVV10", "starting_structure": "a guess, made by putting other elements into another crystal's structure, and relaxing or resizing it with learned potentials"}, "ground_state": {"method": "r²SCAN+rVV10", "program": "dft", "energy_above_hull_meV_per_atom": 40, "magnetic_order": "none"}, "notes_on_the_results": {"notes": ["Every transition is moved up by 0.38 eV, which makes the least direct gap 2.45 eV, as in HSE06. The band gap in HSE06 is 2.41 eV, and without phonons nothing is absorbed between the two.", "The transition across r²SCAN+rVV10's least direct gap, at a point near k = (0.17, 0.17, 0), is forbidden or nearly so: its Kane energy 2|p|²/m is under 0.01 eV. The first transition at that point whose mean Kane energy is 1 eV or more lies 0.32 eV higher.", "Some polarisation reaches 1 per μm at 2.55 eV, and at 2.72 eV all of them do, a spread of 0.17 eV. By axis, it is first reached at 2.55 eV across c and 2.72 eV along c.", "Up to 9 eV, the mean ε₂, smoothed by 0.1 eV, has peaks of 15 at 3.6 eV, 9.1 at 4.7 eV and 9.2 at 6.4 eV.", "The mean index rises by 0.6787 from 656 to 486 nm, for an Abbe number of 3.4, which doesn't count, since the crystal absorbs at or near those wavelengths.", "Sunlight (AM1.5G) offers 7.3 mA/cm² above the band gap of 2.41 eV, of which a film 500 nm thick on a mirror, with no reflection at its front, absorbs 5.6. With only the radiative loss of a perfect absorber with that gap, a film's efficiency would be 10.9%.", "Spin–orbit coupling, which is left out, narrows the band gap by 0.07 eV, and may move the onsets by as much."]}, "run_times": {"this_property": ["HSE06 single point with band energies (28 atoms, 18 k-points, bands at 7 k-points): 53 s on 32 vCPUs (AMD EPYC).", "r²SCAN+rVV10 single point with independent-particle optics (28 atoms, 36 k-points, 18-point k-mesh for the optics, 297 bands, k·p interpolation between the k-points): 2.2 min on 4 vCPUs (AMD EPYC).", "r²SCAN+rVV10 single point with independent-particle optics (28 atoms, 36 k-points, 1 k-point for the optics, 49 empty bands): 24 s on 16 vCPUs (AMD EPYC).", "Together these used 44 vCPU-minutes."]}}